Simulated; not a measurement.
{"formula": "CaRu2Al10", "space_group": "Cmcm", "property": "surface energy and work function", "of": {"face": "(0 0 1)", "terminations": ["Al, with Al at 0.49 Å and Ru2Al2 at 0.91 Å beneath it as cut", "CaAl4, with Al at 1.37 Å beneath it as cut"]}, "method": {"name": "r²SCAN on a slab", "program": "dft", "known_error": "In our r²SCAN tests, work functions were 0.2 eV too low on average and up to 0.7 (37 faces of 16 crystals), and five elements' mean surface energies within 21% of measurement; compounds' are untested."}, "notes": ["The surface stress is rough: in our test on one face of a metal, it went from 0.8 to 1.9 N/m with the mesh and the thickness.", "The cut breaks 28.0 Al–Al (2.70 to 3.02 Å), 10.8 Ca–Al (3.18 to 3.32 Å), 8.6 Ru–Al (2.56 to 2.74 Å) and 4.3 Ca–Ru (3.46 Å) bonds per nm², for the two new faces together.", "The slab's two sides differ, so its energy and stress are their means, and any pair of numbers is in the order of the terminations.", "The slab is bare and stoichiometric. A learned potential (PET-OMat) chose its cut and starting positions, from which r²SCAN relaxed it, with its middle held. A reconstruction may have been missed, and no other thickness was tried."], "structure": {"cell": {"a": 9.063, "b": 10.247, "c": 9.089}, "sites": [["Ca", "4c", 0, 0.1244, 0.25], ["Ru", "8d", 0.25, 0.25, 0], ["Al", "8e", 0.2267, 0, 0], ["Al", "8f", 0, 0.1578, 0.5997], ["Al", "8f", 0, 0.3763, 0.0463], ["Al", "8g", 0.151, 0.6291, 0.25], ["Al", "8g", 0.2255, 0.3634, 0.25]], "relaxed_in": "r²SCAN", "starting_structure": "a calculated one from the Alexandria database", "slab": {"atoms": 52, "thickness_A": 18.2, "surface_cell": {"a": 6.84, "b": 6.84, "gamma": 97.0}}}, "values": {"mean_surface_energy_J_per_m2": 1.31, "work_function_eV": [4.37, 4.09], "mean_tensile_surface_stress_averaged_over_directions_N_per_m": 1.7, "outer_atoms_move_out_from_slab_middle_A": [{"Al": -0.27}, {"Ca": 0.09, "Al": {"least": -0.14, "greatest": 0.1}}]}, "ground_state": {"method": "r²SCAN", "program": "dft", "energy_above_hull_meV_per_atom": 0, "magnetic_order": "none"}, "run_times": {"this_property": ["The learned potential PET-OMat, first guess at the structure, which DFT may not use (26 atoms): 7 s on 4 vCPUs (Intel Xeon).", "The learned potential PET-OMat, screening and relaxations of candidate slabs, 4 runs (at most 112 atoms): from 83 s (1 face) to 8.2 min (13 faces) on 16 vCPUs, summing to 15 min.", "r²SCAN relaxation in a fixed cell, 6 runs (cell with vacuum): from 32 s (52 atoms, 36 k-points, 5 steps) to 4.8 min (104 atoms, 9 k-points, 6 steps) on 16 vCPUs, summing to 14 min.", "r²SCAN single point, 12 runs: from 14 s (26 atoms, 8×8×8 k-mesh) to 2.8 min (104 atoms, 20 k-points, cell with vacuum) on 16 vCPUs, summing to 16 min.", "Together these used 12 vCPU-hours.", "These runs were for 6 cuts of its faces together."]}}